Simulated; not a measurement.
{"formula": "Ca2GaBi4", "space_group": "I4/mmm", "property": "electric field gradients and quadrupole couplings", "method": {"name": "r²SCAN+rVV10", "program": "dft", "known_error": "In our tests on 74 crystals, 83 quadrupole couplings of various elements lay typically 10% from the measured ones, and within 25% four times in five, though small ones can be far off."}, "notes": ["The gradients are for atoms at rest. Vzz is the tensor's principal value of largest size. A coupling is the size of eQVzz/h, for the isotope's tabulated quadrupole moment Q (Stone, IAEA, INDC(NDS)-0833, 2021, and for Bi arXiv:2503.19488). The gradients are calculated with harder PAW data than usual, which can change the gradients at elements other than Bi by about a tenth.", "Spin–orbit coupling is left out, which can move the gradients at and beside Bi. In our tests it moved some heavy elements' by next to nothing, and Bi's in Bi₂Se₃ by over half."], "caution": "Some of these results are doubtful; see the notes after them.", "structure": {"cell": {"a": 6.673, "c": 9.61}, "sites": [["Ca", "4c", 0, 0.5, 0], ["Ga", "2a", 0, 0, 0], ["Bi", "8f", 0.25, 0.25, 0.25]], "relaxed_in": "r²SCAN+rVV10", "starting_structure": "a calculated one from the Alexandria database"}, "values": {"sites": {"Ca": {"Vzz_1e21_V_per_m2": -0.78, "asymmetry": 0.97, "isotope": "43Ca", "quadrupole_coupling_size_MHz": 0.772, "highest_NQR_line_MHz": 0.149}, "Ga": {"Vzz_1e21_V_per_m2": 2.7, "asymmetry": 0.0, "isotope": "69Ga", "quadrupole_coupling_size_MHz": 11.2, "highest_NQR_line_MHz": 5.59}, "Bi": {"Vzz_1e21_V_per_m2": -68.4, "asymmetry": 0.69, "Vzz_axis": "at 85° to its shortest bond (to Bi)", "isotope": "209Bi", "quadrupole_coupling_size_MHz": 698, "highest_NQR_line_MHz": 112}}}, "ground_state": {"method": "r²SCAN+rVV10", "program": "dft", "energy_above_hull_meV_per_atom": 87, "magnetic_order": "none"}, "notes_on_the_results": {"notes": ["By Löwdin's projections, Bi's p orbital along the axis of Vzz holds 1.36 electrons, and the two across it 1.02 each on average. These counts move charge from anions to cations, so they compare only between sites with like neighbours, and to about 0.03 electron. In our tests such counts followed large changes of a gradient, but not always those of about 10%.", "At Ca and Ga, a coarser mesh of k-points may change the gradient by up to a quarter, or by 0.04 × 10²¹ V/m² where it is small.", "Where the asymmetry is near 1, Vzz's sign and axis say little."]}, "run_times": {"this_property": ["r²SCAN+rVV10 single point with electric field gradients, 2 runs (7 atoms, 800 eV cutoff): 30 s (10×10×10 k-mesh) and 47 s (12×12×12 k-mesh) on 16 vCPUs (AMD EPYC).", "r²SCAN+rVV10 single point (7 atoms, 432 k-points): 23 s on 4 vCPUs (AMD EPYC).", "Together these used 22 vCPU-minutes."]}}